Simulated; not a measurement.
{"formula": "Rb3Tl3ZnF8", "space_group": "R-3m", "property": "refractive index and optical absorption", "method": {"name": "r²SCAN by independent particles, moved to HSE06's gap, without excitons, local fields, phonons or spin–orbit coupling", "program": "dft", "known_error": "In our tests on 54 crystals with direct gaps over 1.2 eV, it missed the refractive index measured below the gap by 3% on average, while Abbe numbers were about a quarter too high, and absorption near the edge was often only half the measured."}, "notes": ["If p, d or f levels of Tl form a band edge, spin–orbit coupling mixes them, which can brighten a weak or forbidden transition, though not one that parity forbids, and can shrink the spread between polarisations.", "The onsets share the error of HSE06's gap. In our tests on ten halides of Tl or Pb, HSE06 without spin–orbit coupling missed the measured gap by 0.3 eV on average, either way.", "In our tests on five halides of Tl or Pb, HSE06's gap with the coupling was 0.4 to 1.0 eV narrower than the measured one.", "Coordinates of k are in the reciprocal axes of the conventional cell.", "The remaining notes are on the crystal's structure and ground state.", "Without spin–orbit coupling, the gap in r²SCAN of a halide of Tl or Pb is typically about 10% too narrow.", "With spin–orbit coupling a gap in r²SCAN is usually too narrow, so it needn't be nearer the real one than the gap without."], "caution": "Some of these results are doubtful; see the notes after them.", "values": {"refractive_index_at_long_wavelengths": 1.65, "electronic_permittivity": 2.73, "refractive_index_at_589_nm": 1.69, "refractive_index_at_589_nm_by_polarisation": {"across c": 1.69, "along c": 1.68}, "birefringence_at_long_wavelengths": 0.009, "birefringence_at_589_nm": 0.015, "abbe_number": 29, "onset_of_direct_absorption_at_1_per_μm_eV": 4.84, "onset_above_band_gap_eV": 0.05, "onset_of_direct_absorption_at_10_per_μm_eV": 4.91, "direct_absorption_at_589_nm_per_μm": 0, "efficiency_of_an_ideal_solar_cell_0.5_μm_thick_by_direct_absorption_percent": 0.0}, "structure": {"cell": {"a": 7.721, "c": 18.848}, "sites": [["Rb", "9d", 0.5, 0, 0.5], ["Tl", "9e", 0.5, 0, 0], ["Zn", "3b", 0, 0, 0.5], ["F", "6c", 0, 0, 0.2501], ["F", "18h", 0.1266, 0.8734, 0.5638]], "relaxed_in": "r²SCAN", "starting_structure": "a calculated one from the Alexandria database"}, "ground_state": {"method": "r²SCAN", "program": "dft", "energy_above_hull_meV_per_atom": 71, "magnetic_order": "none"}, "notes_on_the_results": {"notes": ["Every transition is moved up by 0.79 eV, which makes the least direct gap 4.84 eV, as in HSE06. The band gap in HSE06 is 4.79 eV, and without phonons nothing is absorbed between the two.", "The transition across r²SCAN's least direct gap, at the zone-boundary point k = (0.5, 0, 0.5), is weak: its Kane energy 2|p|²/m is 0.61 eV, as a mean over polarisations (0.91 across c and 0.00 along c). The first transition at that point whose mean Kane energy is 1 eV or more lies 1.43 eV higher. But absorption is strong just above that gap, so the transition across the least direct gap doesn't describe the edge.", "Some polarisation reaches 1 per μm at 4.84 eV, and at 5.07 eV all of them do, a spread of 0.23 eV. By axis, it is first reached at 4.84 eV across c and 5.07 eV along c.", "Up to 12 eV, the mean ε₂, smoothed by 0.1 eV, has peaks of 2.1 at 5.6 eV and 3.6 at 7.8 eV.", "Spin–orbit coupling, which is left out, narrows the least direct gap by 0.15 eV, and may move the onsets by as much."]}, "run_times": {"this_property": ["HSE06 single point with band energies (15 atoms, 16 k-points, bands at 3 k-points): 18 s on 16 vCPUs (Intel Xeon).", "r²SCAN single point with independent-particle optics (15 atoms, 4×4×4 k-mesh, 129 bands, k·p interpolation between the k-points): 1.9 min on 4 vCPUs (Intel Xeon).", "r²SCAN single point with independent-particle optics (15 atoms, 4×4×4 k-mesh, 1 k-point for the optics, 32 empty bands): 44 s on 4 vCPUs (Intel Xeon).", "Together these used 15 vCPU-minutes."]}}